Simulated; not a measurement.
{"formula": "La2Ru3", "space_group": "Cmce", "property": "orbital make-up of the electronic states", "method": {"name": "r²SCAN, with Löwdin's projections of the states", "program": "our DFT code", "known_error": "In our tests on 61 crystals, our DFT code and VASP agreed within 0.05 eV on a centre and 1 point on a share nine times in ten, but another choice of orbitals often changes a share by 10 to 60% of itself, and typically moves a centre by 0.1 eV, or by 0.3 for an early metal's d and 0.7 for a metal's p."}, "notes": ["Our DFT code projects the states on free atoms' orbitals, made orthogonal by Löwdin's method, and our own script averages over energy, so counts and shares are approximate.", "A shell's centre is the mean energy of the middle 80% of its filled states, over all its element's atoms, and its marks are the means around their 10% and 90% points. Its count includes its share of the bonds, so a formally empty shell has one too.", "Energies are from the Fermi level, and states are counted down to −12 eV, or −17 for La 5d. A shell may have gaps between its marks, so its centre is a mean and needn't be a level. Weight in a distant band can pull a mark far out, and the centre too.", "Densities of states are of both spins, and are converged to about 5%, except beside narrow peaks and in dips. Those at the Fermi level are averaged over about 0.1 eV, so beside a steep edge they take in its tail.", "The rest of the states lies in shells that aren't named, such as most elements' outer s, or in no orbital, as between the atoms. Most metals' empty p shells aren't projected on, so their neighbours' counts and shares take in part of that weight.", "The d shell of La is wide enough to take in part of the neighbours' states, so its weight in the filled states and at the Fermi level can be too high.", "The f shell of La is empty in the free atom, so its count is mixed in from other states, and its weight in the filled states and at the Fermi level depends much on the projection."], "values": {"filled_shells": {"La 5d": {"electrons_per_atom": 2.1, "centre_eV": -2.3, "lower_mark_eV": -4.0, "upper_mark_eV": -0.8}, "La 4f": {"electrons_per_atom": 0.2, "centre_eV": -1.69, "lower_mark_eV": -3.4, "upper_mark_eV": -0.6}, "Ru 4d": {"electrons_per_atom": 7.3, "centre_eV": -2.45, "lower_mark_eV": -4.3, "upper_mark_eV": -0.8}}, "states_at_the_fermi_level_per_eV_per_atom": 0.47, "mean_states_per_eV_per_atom_in_ranges_from_the_fermi_level": {"−1.5 to 0 eV": 1.03, "−0.3 to 0 eV": 0.49, "0 to 0.3 eV": 0.7, "0 to 1.5 eV": 1.01}, "shares_at_the_fermi_level_percent": {"Ru 4d": 65, "La 5d": 21, "La 4f": 2, "the rest": 12}, "states_at_the_fermi_level_per_eV_per_atom_of_its_element": {"La 5d": 0.25, "La 4f": 0.028, "Ru 4d": 0.5}}, "structure": {"cell": {"a": 6.045, "b": 9.861, "c": 7.37}, "sites": [["La", "8f", 0, 0.1666, 0.4081], ["Ru", "4a", 0, 0, 0], ["Ru", "8e", 0.25, 0.4347, 0.25]], "relaxed_in": "r²SCAN", "starting_structure": "a calculated one from the Alexandria database"}, "ground_state": {"method": "r²SCAN", "program": "our DFT code", "energy_above_hull_meV_per_atom": 12, "magnetic_order": "none"}, "notes_on_the_results": {"notes": ["Within 1.5 eV of the Fermi level the density of states, per eV and atom and averaged over about 0.1 eV, is highest (1.71) at −1.45 eV. Within 1.5 eV of the Fermi level it is lowest (0.44) at −0.05 eV."]}, "run_times": {"this_property": ["Our DFT code, r²SCAN single point with density of states (10 atoms, 245 k-points, 1,521-point k-mesh for the density of states): 28 s on 16 vCPUs (AMD EPYC)."]}}